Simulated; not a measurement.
{"formula": "WPO5", "space_group": "P2_12_12_1", "property": "band gap", "method": {"name": "HSE06, without phonons or spin–orbit coupling", "program": "dft", "known_error": "In our one test on a magnet of a 4d or 5d metal HSE06's gap was about 2 eV wider than the measured one, and in 44 magnetic insulators of 3d metals it missed by 0.7 eV on average."}, "notes": ["The least direct gap is taken within one spin.", "HSE06's band edges were sought on its k-mesh, at points where the ground state's bands lie at or near their edges, and where its own levels pointed to a narrower gap. So a place that symmetry doesn't fix is usually taken from those bands, and is only rough.", "Spin–orbit coupling, which is left out, may change this gap.", "An atomic sphere holds only a third to three quarters of a 4d or 5d ion's spin.", "Coordinates of k are in the reciprocal axes of the conventional cell.", "The remaining notes are on the crystal's structure and ground state.", "A real form can lie above another if it is made at high pressure or temperature. DFT can also misrank two forms, as r²SCAN puts rutile above anatase, and hcp Co above bcc.", "The gap in r²SCAN+U may be too narrow, but a U on Mo or W can also open a gap in a crystal that is really a metal.", "The magnetic orders were compared without spin–orbit coupling, which is strong on W, and can change which is lowest.", "r²SCAN+U can choose the wrong magnetic order, or give one to a crystal that really has none.", "A U can give moments to a compound with one d electron that really has none, as it does the metal SrVO₃, and VO₂, whose ions really pair.", "With a U, an order of the d orbitals can distort a crystal far more than it really does."], "caution": "Some of these results are doubtful; see the notes after them.", "values": {"band_gap_eV": 0.63, "gap_type": "between opposite spins", "valence_top_at": "zone-boundary point k = (0.5, 0, 0.5)", "conduction_bottom_at": "Γ", "least_direct_gap_eV": 1.13, "least_direct_gap_at": "near k = (0.45, 0.02, 0.01)", "band_gap_with_spin_orbit_eV": null, "sizes_of_the_largest_moments_within_atomic_spheres_μB": {"W": 0.58}}, "structure": {"cell": {"a": 5.285, "b": 12.313, "c": 13.058}, "sites": [["W", "4a", 0.2437, 0.1003, 0.3998], ["W", "4a", 0.2467, 0.4016, 0.4044], ["P", "4a", 0.2261, 0.3684, 0.7699], ["P", "4a", 0.2326, 0.1313, 0.7698], ["O", "4a", 0.0263, 0.0784, 0.5182], ["O", "4a", 0.027, 0.4207, 0.5109], ["O", "4a", 0.0289, 0.6194, 0.7763], ["O", "4a", 0.042, 0.8795, 0.7697], ["O", "4a", 0.0561, 0.881, 0.1931], ["O", "4a", 0.0774, 0.6192, 0.1875], ["O", "4a", 0.2281, 0.5583, 0.3618], ["O", "4a", 0.2325, 0.942, 0.3624], ["O", "4a", 0.248, 0.7501, 0.3184], ["O", "4a", 0.2493, 0.2505, 0.4188]], "relaxed_in": "r²SCAN+U (U = 3 eV on W)", "starting_structure": "a measured one from the Crystallography Open Database"}, "ground_state": {"method": "r²SCAN+U", "program": "dft", "energy_above_hull_meV_per_atom": 18, "band_gap_eV": 1.02, "band_gap_with_spin_orbit_eV": 0.92, "magnetic_order": "ferromagnetic", "kind_of_order_is_decided_in_this_method": false}, "notes_on_the_results": {"notes": ["The valence top is in the majority spin, and the conduction bottom in the other.", "HSE06's state is the lower of two that were found with the d or f orbitals filled differently, by 17 meV per atom.", "HSE06 can hold up moments and open a false gap in a compound of a 4d or 5d metal that is really a metal, as many ruthenates and molybdates are.", "HSE06 with spin–orbit coupling isn't set up here for magnets. The change that the coupling makes in r²SCAN+U would leave a gap of 0.53 eV, but what it does to this partly filled shell there needn't hold in HSE06.", "The remaining notes are on the crystal's structure and ground state.", "The crystal's relaxation began in space group Pnma with 56 atoms in the primitive cell, and didn't keep that symmetry.", "The crystal lies 18 meV per atom above another structure of this formula, one from the Materials Project in space group P2_12_12_1 too but with its atoms arranged differently.", "The magnetic order is undecided, since the lowest states are too close to rank with confidence."]}, "run_times": {"this_property": ["HSE06 single point with band energies, 2 runs (56 atoms, 8 k-points, bands at 8 k-points, spin-polarised): 18 to 25 min each on 32 vCPUs (AMD EPYC).", "PBEsol+U single point, 2 runs (56 atoms, 4 k-points, spin-polarised): 38 to 42 s each on 4 vCPUs (AMD EPYC).", "PBEsol+U search for the lowest filling of the orbitals (56 atoms, 4 k-points, spin-polarised, light settings): 6.8 min on 16 vCPUs (AMD EPYC).", "Together these used 25 vCPU-hours."]}}